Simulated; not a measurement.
{"series": "On fluorinated wurtzite ZnO(10-10), with 11.9 F per nm², one Zn atom takes one NH₂ after another", "what_changes": "their number", "about": "These values are gathered from the members' own records, and the series may have further members that aren't given here. A pair of members is compared in the methods that have both. The methods disagree on it if two put it in opposite orders, each by more than any stated margin, and it's otherwise too close to tell if one is within that margin. Signs are counted likewise. A percentage is null where the mean size is within the margin. Agreement between methods doesn't show that they're right.", "quantities": [{"quantity": "the energy to take up the last ligand from its acid, in eV", "methods_and_checks": ["A model of a step in thermal atomic layer etching. Materials and reagents are varied systematically, so this pair needn't be a known or workable etch. Each value is the energy of its equation's right side less the left, so a large positive one is a very unfavourable step. What isn't in square brackets is a gas. Each gas is the one written molecule, though some would condense or form dimers, as those of Al and Ga do strongly. Plane-wave PAW DFT, with no zero-point terms. Learned potentials proposed the structures, r²SCAN+rVV10 converged them, and any other method is a single point on those. RPBE has no dispersion term, so can put a state that dispersion binds, as it does a large adsorbed molecule, far too high. This sort missed our check against the temperatures at which chlorosilanes and TiCl₄ begin to etch fluoride powders, which tests only an order. Over 17 cases, the energy of an atom's whole removal from one flat face in r²SCAN+rVV10 put 28 of 38 like pairs (74%) in the measured order, where the mark was 75% and chance gives 50%. Those cases rest on seven slabs, and no other ligand or sort of surface was tested. With two or more ligands on the atom, one search alone can miss a far lower form. "], "members": [{"member": "1", "note": "[surface] + NH₃ → [Zn with 1 NH₂] + HF. The whole face can rebuild to a lower form.", "r²SCAN+rVV10": 0.0, "HSE06-D3(BJ)": -0.09, "rev-vdW-DF2": -0.13, "RPBE": 0.02, "ωB97M-V": -0.02}, {"member": "2", "note": "[Zn with 1 NH₂] + NH₃ → [Zn with 2 NH₂] + HF. With 2 NH₂, 1 of the surface's own O has changed site. That state's energy includes this, on which the methods can differ much. The whole face can rebuild to a lower form.", "r²SCAN+rVV10": 0.05, "HSE06-D3(BJ)": -0.14, "rev-vdW-DF2": -0.13, "RPBE": -0.14, "ωB97M-V": -0.06}], "agreement": {"margin": 0.03, "all methods but RPBE": {"on_each_member's_sign": {"agree": 0, "disagree": 1, "too_close_to_tell": 1}, "on_each_pair's_order": {"agree": 0, "disagree": 1}}, "all methods": {"on_each_member's_sign": {"agree": 0, "disagree": 1, "too_close_to_tell": 1}, "on_each_pair's_order": {"agree": 0, "disagree": 1}}, "HSE06-D3(BJ) against r²SCAN+rVV10": {"on_each_member's_sign": {"agree": 0, "disagree": 1, "too_close_to_tell": 1}, "on_each_pair's_order": {"agree": 0, "disagree": 1}, "mean_difference": -0.14, "mean_absolute_difference_as_percent_of_the_mean_size": null, "mean_absolute_difference_in_changes_between_members_as_percent_of_their_mean_size": 200.0}, "rev-vdW-DF2 against r²SCAN+rVV10": {"on_each_member's_sign": {"agree": 0, "disagree": 1, "too_close_to_tell": 1}, "on_each_pair's_order": {"agree": 0, "disagree": 0, "too_close_to_tell": 1}, "mean_difference": -0.155, "mean_absolute_difference_as_percent_of_the_mean_size": null, "mean_absolute_difference_in_changes_between_members_as_percent_of_their_mean_size": 100.0}, "ωB97M-V against r²SCAN+rVV10": {"on_each_member's_sign": {"agree": 0, "disagree": 1, "too_close_to_tell": 1}, "on_each_pair's_order": {"agree": 0, "disagree": 1}, "mean_difference": -0.065, "mean_absolute_difference_as_percent_of_the_mean_size": null, "mean_absolute_difference_in_changes_between_members_as_percent_of_their_mean_size": 180.0}, "RPBE against r²SCAN+rVV10": {"on_each_member's_sign": {"agree": 0, "disagree": 1, "too_close_to_tell": 1}, "on_each_pair's_order": {"agree": 0, "disagree": 1}, "mean_difference": -0.085, "mean_absolute_difference_as_percent_of_the_mean_size": null, "mean_absolute_difference_in_changes_between_members_as_percent_of_their_mean_size": 420.0}}}, {"quantity": "the energy for the atom to leave with its ligands, in eV", "methods_and_checks": ["A model of a step in thermal atomic layer etching. Materials and reagents are varied systematically, so this pair needn't be a known or workable etch. Each value is the energy of its equation's right side less the left, so a large positive one is a very unfavourable step. What isn't in square brackets is a gas. Each gas is the one written molecule, though some would condense or form dimers, as those of Al and Ga do strongly. Plane-wave PAW DFT, with no zero-point terms. Learned potentials proposed the structures, r²SCAN+rVV10 converged them, and any other method is a single point on those. RPBE has no dispersion term, so can put a state that dispersion binds, as it does a large adsorbed molecule, far too high. This sort missed our check against the temperatures at which chlorosilanes and TiCl₄ begin to etch fluoride powders, which tests only an order. Over 17 cases, the energy of an atom's whole removal from one flat face in r²SCAN+rVV10 put 28 of 38 like pairs (74%) in the measured order, where the mark was 75% and chance gives 50%. Those cases rest on seven slabs, and no other ligand or sort of surface was tested. With two or more ligands on the atom, one search alone can miss a far lower form. "], "members": [{"member": "1", "note": "[Zn with 1 NH₂] → [vacancy] + ZnF(NH₂). Around the vacancy, 1 of the surface's own O has changed site. That state's energy includes this, on which the methods can differ much. The whole face can rebuild to a lower form.", "r²SCAN+rVV10": 3.22, "HSE06-D3(BJ)": 3.1, "rev-vdW-DF2": 2.75, "RPBE": 1.84, "ωB97M-V": 3.15}, {"member": "2", "note": "[Zn with 2 NH₂] → [vacancy] + Zn(NH₂)₂. With 2 NH₂, 1 of the surface's own O has changed site. That state's energy includes this, on which the methods can differ much. Around the vacancy, 1 of the surface's own O has changed site. That state's energy includes this, on which the methods can differ much. The whole face can rebuild to a lower form.", "r²SCAN+rVV10": 3.8, "HSE06-D3(BJ)": 3.81, "rev-vdW-DF2": 3.47, "RPBE": 2.61, "ωB97M-V": 3.81}], "agreement": {"margin": 0.03, "all methods but RPBE": {"on_each_member's_sign": {"agree": 2, "disagree": 0}, "on_each_pair's_order": {"agree": 1, "disagree": 0}}, "all methods": {"on_each_member's_sign": {"agree": 2, "disagree": 0}, "on_each_pair's_order": {"agree": 1, "disagree": 0}}, "HSE06-D3(BJ) against r²SCAN+rVV10": {"on_each_member's_sign": {"agree": 2, "disagree": 0}, "on_each_pair's_order": {"agree": 1, "disagree": 0}, "mean_difference": -0.055, "mean_absolute_difference_as_percent_of_the_mean_size": 1.9, "mean_absolute_difference_in_changes_between_members_as_percent_of_their_mean_size": 22.4}, "rev-vdW-DF2 against r²SCAN+rVV10": {"on_each_member's_sign": {"agree": 2, "disagree": 0}, "on_each_pair's_order": {"agree": 1, "disagree": 0}, "mean_difference": -0.4, "mean_absolute_difference_as_percent_of_the_mean_size": 11.4, "mean_absolute_difference_in_changes_between_members_as_percent_of_their_mean_size": 24.1}, "ωB97M-V against r²SCAN+rVV10": {"on_each_member's_sign": {"agree": 2, "disagree": 0}, "on_each_pair's_order": {"agree": 1, "disagree": 0}, "mean_difference": -0.03, "mean_absolute_difference_as_percent_of_the_mean_size": 1.1, "mean_absolute_difference_in_changes_between_members_as_percent_of_their_mean_size": 13.8}, "RPBE against r²SCAN+rVV10": {"on_each_member's_sign": {"agree": 2, "disagree": 0}, "on_each_pair's_order": {"agree": 1, "disagree": 0}, "mean_difference": -1.29, "mean_absolute_difference_as_percent_of_the_mean_size": 36.6, "mean_absolute_difference_in_changes_between_members_as_percent_of_their_mean_size": 32.8}}}, {"quantity": "the energy of the whole removal from this site, in eV", "methods_and_checks": ["A model of a step in thermal atomic layer etching. Materials and reagents are varied systematically, so this pair needn't be a known or workable etch. Each value is the energy of its equation's right side less the left, so a large positive one is a very unfavourable step. What isn't in square brackets is a gas. Each gas is the one written molecule, though some would condense or form dimers, as those of Al and Ga do strongly. Plane-wave PAW DFT, with no zero-point terms. Learned potentials proposed the structures, r²SCAN+rVV10 converged them, and any other method is a single point on those. RPBE has no dispersion term, so can put a state that dispersion binds, as it does a large adsorbed molecule, far too high. This sort missed our check against the temperatures at which chlorosilanes and TiCl₄ begin to etch fluoride powders, which tests only an order. Over 17 cases, the energy of an atom's whole removal from one flat face in r²SCAN+rVV10 put 28 of 38 like pairs (74%) in the measured order, where the mark was 75% and chance gives 50%. Those cases rest on seven slabs, and no other ligand or sort of surface was tested. With two or more ligands on the atom, one search alone can miss a far lower form. "], "members": [{"member": "1", "note": "[surface] + NH₃ → [vacancy] + ZnF(NH₂) + HF. Around the vacancy, 1 of the surface's own O has changed site. That state's energy includes this, on which the methods can differ much. The whole face can rebuild to a lower form.", "r²SCAN+rVV10": 3.22, "HSE06-D3(BJ)": 3.01, "rev-vdW-DF2": 2.63, "RPBE": 1.86, "ωB97M-V": 3.13}, {"member": "2", "note": "[surface] + 2 NH₃ → [vacancy] + Zn(NH₂)₂ + 2 HF. Around the vacancy, 1 of the surface's own O has changed site. That state's energy includes this, on which the methods can differ much. The whole face can rebuild to a lower form.", "r²SCAN+rVV10": 3.84, "HSE06-D3(BJ)": 3.59, "rev-vdW-DF2": 3.22, "RPBE": 2.5, "ωB97M-V": 3.73}], "agreement": {"margin": 0.03, "all methods but RPBE": {"on_each_member's_sign": {"agree": 2, "disagree": 0}, "on_each_pair's_order": {"agree": 1, "disagree": 0}}, "all methods": {"on_each_member's_sign": {"agree": 2, "disagree": 0}, "on_each_pair's_order": {"agree": 1, "disagree": 0}}, "HSE06-D3(BJ) against r²SCAN+rVV10": {"on_each_member's_sign": {"agree": 2, "disagree": 0}, "on_each_pair's_order": {"agree": 1, "disagree": 0}, "mean_difference": -0.23, "mean_absolute_difference_as_percent_of_the_mean_size": 6.5, "mean_absolute_difference_in_changes_between_members_as_percent_of_their_mean_size": 6.5}, "rev-vdW-DF2 against r²SCAN+rVV10": {"on_each_member's_sign": {"agree": 2, "disagree": 0}, "on_each_pair's_order": {"agree": 1, "disagree": 0}, "mean_difference": -0.605, "mean_absolute_difference_as_percent_of_the_mean_size": 17.1, "mean_absolute_difference_in_changes_between_members_as_percent_of_their_mean_size": 4.8}, "ωB97M-V against r²SCAN+rVV10": {"on_each_member's_sign": {"agree": 2, "disagree": 0}, "on_each_pair's_order": {"agree": 1, "disagree": 0}, "mean_difference": -0.1, "mean_absolute_difference_as_percent_of_the_mean_size": 2.8, "mean_absolute_difference_in_changes_between_members_as_percent_of_their_mean_size": 3.2}, "RPBE against r²SCAN+rVV10": {"on_each_member's_sign": {"agree": 2, "disagree": 0}, "on_each_pair's_order": {"agree": 1, "disagree": 0}, "mean_difference": -1.35, "mean_absolute_difference_as_percent_of_the_mean_size": 38.2, "mean_absolute_difference_in_changes_between_members_as_percent_of_their_mean_size": 3.2}}}]}